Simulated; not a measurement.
{"title": "Co-reactant's ligand exchange, on hydroxylated monoclinic HfO₂(-111), with 2.3 terminal OH and 2.3 bridging OH per nm²: first Zr(NMe₂)₄ binds at O–H and loses NMe₂ as HNMe₂; and in this step H₂O replaces the grafted group's NMe₂ with OH, releasing HNMe₂", "sort": "co-reactant's ligand exchange", "process": "Steps of this sort occur in a co-reactant's half-cycle of atomic layer deposition. These molecules and this surface are one of many combinations that were calculated for comparison, and need not be a working process.", "equation": "O–Zr(NMe₂)₃* + H₂O → O–Zr(NMe₂)₂(OH)* + HNMe₂", "notation": "A star marks what is bound to the surface. The atoms before a grafted atom count the surface's hydrogens that its ligands have taken, and it may be bonded to more. NMe₂ is dimethylamido.", "surface": "hydroxylated monoclinic HfO₂(-111), with 2.3 terminal OH and 2.3 bridging OH per nm², carrying the product of O–H* + Zr(NMe₂)₄ → O–Zr(NMe₂)₃* + HNMe₂. Its Zr atom is bonded to two O of the face's own", "molecules": ["Zr(NMe₂)₄, tetrakis(dimethylamido)zirconium (TDMAZ)", "H₂O, water", "HNMe₂, dimethylamine"], "series": [{"series": "on several surfaces: first Zr(NMe₂)₄ binds at X–H and loses NMe₂ as HNMe₂; and in this step H₂O replaces the grafted group's NMe₂ with OH, releasing HNMe₂", "what_changes": "the surface", "here": "hydroxylated monoclinic HfO₂(-111), with 2.3 terminal OH and 2.3 bridging OH per nm²"}, {"series": "on hydroxylated monoclinic HfO₂(-111), with 2.3 terminal OH and 2.3 bridging OH per nm²: first M(NMe₂)₄ binds at O–H and loses NMe₂ as HNMe₂; and in this step H₂O replaces the grafted group's NMe₂ with OH, releasing HNMe₂", "what_changes": "the central atom M", "here": "Zr"}, {"series": "on hydroxylated monoclinic HfO₂(-111), with 2.3 terminal OH and 2.3 bridging OH per nm²: first ZrL₄ binds at O–H and loses L as HL; and in this step H₂O replaces the grafted group's L with OH, releasing HL", "what_changes": "the ligand L", "here": "NMe₂"}, {"series": "on hydroxylated monoclinic HfO₂(-111), with 2.3 terminal OH and 2.3 bridging OH per nm²: first a precursor of Zr binds at O–H and loses NMe₂ as HNMe₂; and in this step H₂O replaces the grafted group's NMe₂ with OH, releasing HNMe₂", "what_changes": "the rest of the precursor", "here": "Zr(NMe₂)₄"}], "method": {"slab": "The slab was cut from the bulk crystal, with 3 trilayers, of which the lowest is held. Water was split on it, at places that were sought with the learned potential PET-MAD and ranked in r²SCAN+rVV10. Its back has the same ending, which is held too. The cell has r²SCAN+rVV10's own lattice constants. A terminal OH can lean over to bridge two Hf at almost no change of energy, so an adsorbate can move it. On the like face of ZrO₂ every OH is bridging. For this record DFT relaxed all but the 45 held atoms of the slab's 153 (Hf₃₆ZrC₆H₂₉N₃O₇₈), in a periodic cell of 11.87 by 12.09 Å at 114° (1.31 nm²) that is 30 Å high.", "dft": "Plane-wave PAW DFT in our DFT code, with a cutoff of 540 eV (around which the plane waves fade out), the Γ point alone, Gaussian smearing of 0.01 eV and a dipole correction. Each gas is one molecule in a box, at the same cutoff. Structures were converged on r²SCAN+rVV10's own forces, to 0.03 eV/Å unless a doubt says otherwise, by our optimiser, in which a learned potential only chooses the next point. Each energy is then a single point with a search for lower electronic states, magnetic ones included. The values in HSE06-D3(BJ), rev-vdW-DF2, RPBE and ωB97M-V are such single points on r²SCAN+rVV10's structures, and not those methods' own minima or saddles. RPBE has no dispersion term, so can put a state that dispersion binds, as it does a large adsorbed molecule, far too high.", "search": "Paths were searched with the potential PET-MAD (PET-MAD-S 1.6, learned from r²SCAN without spin), with D3(BJ) added. From 7 choices of reacting atoms it relaxed 192 poses with the bonds half made, tried to climb from 32 of them to saddles, and drove the bonds from 20 other starts, and found 22 paths, repeats included. The choices were of these sorts: at the grafted Zr, with the molecule's hydrogen going straight to the NMe₂; at the grafted Zr, with the molecule's proton passed on by an OH bonded to one Hf; at the grafted Zr, with the molecule's proton passed on by an OH bonded to two Hf. A second learned potential made 149 further searches for saddles and relaxed 200 poses of the adsorbed gas. The path that is given began as the second potential's proposal. 4 of the lowest paths were then tried in DFT. The record gives one that runs downhill from the gas if there is one, and otherwise the lowest, preferring those without side reactions. Each saddle has a negative curvature in DFT, and was followed down on both sides. A lower path, or another reaction altogether, may exist. Any barrier between the gas and the path's start wasn't searched for in DFT.", "zero_point_terms": "They are harmonic, from the vibrations of 13 atoms at and around the reacting bonds, with all the others held. Each is for r²SCAN+rVV10's own states, and needn't suit a method whose value is between others.", "warnings": "The optimiser's points go through the program's interface for dynamics, which can warn of a trajectory's energy whenever the search jumps to an unrelated structure. A real change of electronic state at a given structure shows against its single point, and is then listed as a doubt."}, "known_errors": ["This sort of step missed our check against measurements. Against 4 measured apparent activation energies, of silanes with silica's OH and of water with Al–CH₃, with zero-point terms added, r²SCAN+rVV10 was off by 0.27 eV on average (31% of their mean size), and too low in 2. On the same structures the error was 0.26 eV (30%) in HSE06-D3(BJ), 0.28 eV (33%) in rev-vdW-DF2, 0.48 eV (56%) in RPBE. Of 5 differences over 0.3 eV between those cases, r²SCAN+rVV10 had the right sign in 3, and was off by 0.45 eV (55%) on average. One reference was measured in supercritical CO₂, and one is our slope through two measured rates. No barrier of a metal precursor, or on a nitride, was checked. As a rough test of energies, one molecule's ligand exchanges in r²SCAN+rVV10 released this share of a whole cycle's measured heat, which includes the film's condensation: 72% for Al₂O₃.", "In 97 random steps of this kind, searched with one potential, a second search with twice the tries found a path more than 0.1 eV lower, or one with no barrier, in 16, where barriers averaged 0.9 eV. Three slower ones hadn't ended, and neither search can find a mechanism that wasn't among its routes.", "On our structures, mostly of non-metals, VASP's single points repeated 133 of r²SCAN+rVV10's barriers to 0.008 eV on average (1% of their mean size), and 159 reaction energies to 0.012 eV (1%). A finer k-mesh moved such values by under 0.01 eV on average (under 1%), and by 0.17 eV at most.", "Energies are electronic ones, extrapolated to no smearing, with no zero-point, thermal or entropy terms and no spin–orbit coupling. They hold for this slab and coverage, and the slab's size wasn't varied for this case."], "doubts": ["Some of these results are doubtful; see the notes after them."], "reacting_bonds": {"site_and_mechanism": "at the grafted Zr, with the molecule's hydrogen going straight to the NMe₂", "bonds_to_form": ["H155–N128", "Zr126–O154"], "bonds_to_break": ["O154–H155"], "bonds_free_to_break_or_stay": ["Zr126–N128"]}, "outcome": "One saddle was found on the path.", "values": [{"quantity": "barrier", "definition": "The energy of the saddle less that of the adsorbed complex. The path itself starts 0.08 eV above the latter, and no barrier between those two was calculated.", "eV": {"r²SCAN+rVV10": 1.38, "HSE06-D3(BJ)": 1.4, "rev-vdW-DF2": 1.3, "RPBE": 1.2, "ωB97M-V": 1.47}, "agreement": "The slab's 4 methods with dispersion span 0.17 eV, or 12% of r²SCAN+rVV10's value.", "zero_point_term_to_add_eV": {"r²SCAN+rVV10": -0.07}}, {"quantity": "saddle's energy from the gas", "definition": "The energy of the saddle less that of the reactants apart. It's negative where the saddle lies below the gas's level.", "eV": {"r²SCAN+rVV10": 0.02, "HSE06-D3(BJ)": 0.15, "rev-vdW-DF2": 0.12, "RPBE": 0.59, "ωB97M-V": 0.13}, "agreement": "The slab's 4 methods with dispersion agree on the sign, and span 0.13 eV.", "zero_point_term_to_add_eV": {"r²SCAN+rVV10": 0.05}}, {"quantity": "reverse barrier", "definition": "The energy of the saddle less that of the path's end.", "eV": {"r²SCAN+rVV10": 1.25, "HSE06-D3(BJ)": 1.23, "rev-vdW-DF2": 1.16, "RPBE": 1.11, "ωB97M-V": 1.37}, "agreement": "The slab's 4 methods with dispersion span 0.21 eV, or 17% of r²SCAN+rVV10's value.", "zero_point_term_to_add_eV": {"r²SCAN+rVV10": -0.13}}, {"quantity": "adsorption energy", "definition": "The energy of the adsorbed complex less that of the reactants apart. It's negative where the gas binds, before it reacts. Only places near the reacting sites were searched.", "eV": {"r²SCAN+rVV10": -1.36, "HSE06-D3(BJ)": -1.26, "rev-vdW-DF2": -1.18, "RPBE": -0.61, "ωB97M-V": -1.34}, "agreement": "The slab's 4 methods with dispersion agree on the sign, and span 0.18 eV, or 13% of r²SCAN+rVV10's value. RPBE, without dispersion, has the same sign as r²SCAN+rVV10.", "zero_point_term_to_add_eV": {"r²SCAN+rVV10": 0.12}}, {"quantity": "reaction energy", "definition": "The energy of the products apart less that of the reactants apart. It's negative where the step releases energy. The surface after was relaxed from this path's end, and may not be in its lowest form.", "eV": {"r²SCAN+rVV10": -0.71, "HSE06-D3(BJ)": -0.64, "rev-vdW-DF2": -0.67, "RPBE": -0.91, "ωB97M-V": -0.71}, "agreement": "The slab's 4 methods with dispersion agree on the sign, and span 0.07 eV, or 10% of r²SCAN+rVV10's value. RPBE, without dispersion, has the same sign as r²SCAN+rVV10.", "zero_point_term_to_add_eV": {"r²SCAN+rVV10": 0.06}}, {"quantity": "reaction energy before anything leaves", "definition": "The energy of the path's end less that of the reactants apart.", "eV": {"r²SCAN+rVV10": -1.22, "HSE06-D3(BJ)": -1.08, "rev-vdW-DF2": -1.05, "RPBE": -0.52, "ωB97M-V": -1.24}, "agreement": "The slab's 4 methods with dispersion agree on the sign, and span 0.19 eV, or 16% of r²SCAN+rVV10's value. RPBE, without dispersion, has the same sign as r²SCAN+rVV10.", "zero_point_term_to_add_eV": {"r²SCAN+rVV10": 0.18}}, {"quantity": "desorption energy of what leaves", "definition": "The energy of the products apart less that of the path's end. It includes the surface's relaxation afterwards, and no barrier to it was searched for.", "eV": {"r²SCAN+rVV10": 0.52, "HSE06-D3(BJ)": 0.44, "rev-vdW-DF2": 0.37, "RPBE": -0.39, "ωB97M-V": 0.53}, "agreement": "The slab's 4 methods with dispersion agree on the sign, and span 0.16 eV, or 31% of r²SCAN+rVV10's value. RPBE, without dispersion, has the opposite sign to r²SCAN+rVV10.", "zero_point_term_to_add_eV": {"r²SCAN+rVV10": -0.12}}], "rate_constants": {"about": "log₁₀ of rates in s⁻¹ over one saddle at one site, by harmonic transition-state theory. Each takes its method's energies, and r²SCAN+rVV10's quantum vibrations of the atoms that the zero-point terms cover, with those under 50 cm⁻¹ raised to that. The spread is that of the methods with dispersion. It isn't the whole error, since tunnelling, other paths, anharmonic motion and the other atoms' entropy are left out. None is given where a barrier is too low for the theory, or from a molecule that the method binds by under 3kT. They haven't been checked against measurements, and aren't rates of growth or etching.", "tables": [{"of": "From the gas over the saddle. It's for a free site and an ideal gas at 1 Torr, and holds while adsorbed molecules mostly desorb again. None is given where they would mostly fill the site.", "rates": [{"celsius": 300, "log10_per_second": {"r²SCAN+rVV10": null, "HSE06-D3(BJ)": 0.1, "rev-vdW-DF2": 0.4, "RPBE": -3.8, "ωB97M-V": 0.3}}, {"celsius": 400, "log10_per_second": {"r²SCAN+rVV10": 1.3, "HSE06-D3(BJ)": 0.4, "rev-vdW-DF2": 0.6, "RPBE": -3.0, "ωB97M-V": 0.5}, "spread_in_decades": 0.9}]}, {"of": "From the adsorbed complex over the saddle. The molecule can desorb instead, so this doesn't rank gases by how readily they react.", "rates": [{"celsius": 100, "log10_per_second": {"r²SCAN+rVV10": -5.1, "HSE06-D3(BJ)": -5.3, "rev-vdW-DF2": -3.9, "RPBE": -2.7, "ωB97M-V": -6.2}, "spread_in_decades": 2.3}, {"celsius": 200, "log10_per_second": {"r²SCAN+rVV10": -1.3, "HSE06-D3(BJ)": -1.5, "rev-vdW-DF2": -0.4, "RPBE": 0.6, "ωB97M-V": -2.2}, "spread_in_decades": 1.8}, {"celsius": 300, "log10_per_second": {"r²SCAN+rVV10": 1.2, "HSE06-D3(BJ)": 1.0, "rev-vdW-DF2": 1.9, "RPBE": 2.8, "ωB97M-V": 0.4}, "spread_in_decades": 1.5}, {"celsius": 400, "log10_per_second": {"r²SCAN+rVV10": 2.9, "HSE06-D3(BJ)": 2.8, "rev-vdW-DF2": 3.6, "RPBE": 4.3, "ωB97M-V": 2.3}, "spread_in_decades": 1.3}]}, {"of": "Backwards from the path's end over the saddle. The molecule can desorb instead, so this doesn't rank gases by how readily they react.", "rates": [{"celsius": 100, "log10_per_second": {"r²SCAN+rVV10": -2.5, "HSE06-D3(BJ)": -2.2, "rev-vdW-DF2": -1.3, "RPBE": null, "ωB97M-V": -4.1}, "spread_in_decades": 2.8}, {"celsius": 200, "log10_per_second": {"r²SCAN+rVV10": 0.8, "HSE06-D3(BJ)": 1.0, "rev-vdW-DF2": 1.7, "RPBE": null, "ωB97M-V": -0.5}, "spread_in_decades": 2.2}, {"celsius": 300, "log10_per_second": {"r²SCAN+rVV10": 2.9, "HSE06-D3(BJ)": 3.1, "rev-vdW-DF2": 3.7, "RPBE": null, "ωB97M-V": 1.9}, "spread_in_decades": 1.8}, {"celsius": 400, "log10_per_second": {"r²SCAN+rVV10": 4.4, "HSE06-D3(BJ)": 4.6, "rev-vdW-DF2": 5.0, "RPBE": null, "ωB97M-V": 3.5}, "spread_in_decades": 1.5}]}]}, "notes": ["A separate search over sites and conformers found no product of this equation alone that lies more than 0.05 eV below this path's."], "states": {"about": "All of these are r²SCAN+rVV10's, unless a key names another method. An atom's number is its place in the cell, and a bonded neighbour is any atom within about 1.3 times the sum of the covalent radii, which at a saddle can be a mere contact. Energies count from the surface before the step, with any arriving gas far away. An imaginary wavenumber is from DFT's curvature along a direction that the optimiser's model gave, so its size is a lower limit. Stiff vibrations are the harmonic ones above 1300 cm⁻¹, of the atoms around the reacting bonds alone. A slab's gap and edges are those of the whole thin slab at its k-points, surface states and underside included, so they aren't the material's own. Where a molecule has no bound empty level, its LUMO is a state of its box. The dipole is the whole cell's, and is positive where its positive end is on top.", "in_order": [{"state": "the surface before the step", "is": "a minimum", "lengths_Å": {"Zr126–N128": 2.08}, "bonded_neighbours_Å": {"Zr126": "O120 1.93, O109 2.22, N128 2.08, N137 2.20, N146 2.21, C138 2.68, C147 2.86", "N128": "C127 1.44, C129 1.46, Zr126 2.08"}, "bader_charges_e": {"Zr126": 2.45, "N128": -1.25}, "gap_eV": {"r²SCAN+rVV10": 3.53, "HSE06-D3(BJ)": 4.51}, "band_edges_from_the_vacuum_eV": {"r²SCAN+rVV10": {"highest_filled": -5.07, "lowest_empty": -1.54}, "HSE06-D3(BJ)": {"highest_filled": -5.67, "lowest_empty": -1.16}}, "dipole_e_Å": 0.48}, {"state": "the arriving gas", "is": "a molecule of H₂O", "lengths_Å": {"O154–H155": 0.96}, "stiff_vibrations_per_cm": [1642, 3811, 3913], "bonded_neighbours_Å": {"O154": "H155 0.96, H156 0.96", "H155": "O154 0.96"}, "bader_charges_e": {"O154": -1.13, "H155": 0.57}, "homo_lumo_gap_eV": {"r²SCAN+rVV10": 7.22, "HSE06-D3(BJ)": 7.97}}, {"state": "the adsorbed complex", "is": "a minimum off the path, the lowest that was found with the gas whole, which may lie at another site", "energy_eV": -1.36, "lengths_Å": {"O154–H155": 1.01, "O154–Hf102": 2.32, "H155–O121": 1.65}, "bonded_neighbours_Å": {"Hf102": "O81 2.03, O114 2.08, O104 2.11, O96 2.15, O110 2.16, O90 2.25, O154 2.32", "O121": "H124 0.96, Hf98 2.09", "O154": "H156 0.97, H155 1.01, Hf102 2.32", "H155": "O154 1.01"}, "bader_charges_e": {"Hf102": 2.73, "O121": -1.27, "O154": -1.25, "H155": 0.65, "sum over the atoms from the gas": 0.01}, "gap_eV": {"r²SCAN+rVV10": 3.57, "HSE06-D3(BJ)": 4.53}, "dipole_e_Å": 0.55, "other_bonds_since_the_reactants": "Hf102–O154 formed"}, {"state": "the path's start", "is": "a minimum", "energy_eV": -1.28, "lengths_Å": {"H155–N128": 4.91, "Zr126–O154": 4.35, "O154–H155": 0.97, "Zr126–N128": 2.08}, "other_bonds_since_the_reactants": "Hf101–O154 formed"}, {"state": "the saddle", "is": "a saddle", "energy_eV": 0.02, "lengths_Å": {"H155–N128": 1.51, "Zr126–O154": 2.43, "O154–H155": 1.06, "Zr126–N128": 2.23}, "angles_deg": {"O154–H155–N128": 147, "Zr126–N128–H155": 74, "H155–O154–Zr126": 72, "N128–Zr126–O154": 64}, "imaginary_wavenumber_per_cm": 127, "bonded_neighbours_Å": {"Zr126": "O120 1.91, O109 2.21, O154 2.43, N128 2.23, N137 2.27, N146 2.28, H155 2.32, C138 2.69", "N128": "C129 1.45, C127 1.45, Zr126 2.23", "O154": "H156 0.96, H155 1.06, Zr126 2.43", "H155": "O154 1.06, Zr126 2.32"}, "bader_charges_e": {"Zr126": 2.49, "N128": -1.24, "O154": -1.23, "H155": 0.59}, "gap_eV": {"r²SCAN+rVV10": 3.27, "HSE06-D3(BJ)": 4.29}, "dipole_e_Å": 0.41}, {"state": "the path's end", "is": "a minimum", "energy_eV": -1.22, "lengths_Å": {"H155–N128": 1.02, "Zr126–O154": 2.04, "O154–H155": 2.06, "Zr126–N128": 2.64}, "bonded_neighbours_Å": {"Zr126": "O120 1.96, O154 2.04, O109 2.22, N137 2.20, N146 2.26, N128 2.64, C138 2.71", "N128": "H155 1.02, C129 1.47, C127 1.47, Zr126 2.64", "O154": "H156 0.96, Zr126 2.04", "H155": "N128 1.02"}, "bader_charges_e": {"Zr126": 2.52, "N128": -1.08, "O154": -1.25, "H155": 0.39}, "gap_eV": {"r²SCAN+rVV10": 4.04, "HSE06-D3(BJ)": 5.06}, "dipole_e_Å": 0.61}, {"state": "the surface after the step", "is": "a minimum", "lengths_Å": {"Zr126–O154": 1.96}, "stiff_vibrations_per_cm": [3947], "bonded_neighbours_Å": {"Zr126": "O120 1.94, O154 1.96, O109 2.18, N137 2.18, N146 2.21, C138 2.68, C147 2.86", "O154": "H156 0.95, Zr126 1.96"}, "bader_charges_e": {"Zr126": 2.52, "O154": -1.27}, "gap_eV": {"r²SCAN+rVV10": 4.12, "HSE06-D3(BJ)": 5.16}, "band_edges_from_the_vacuum_eV": {"r²SCAN+rVV10": {"highest_filled": -5.62, "lowest_empty": -1.5}, "HSE06-D3(BJ)": {"highest_filled": -6.27, "lowest_empty": -1.11}}, "dipole_e_Å": 0.51}, {"state": "the leaving gas", "is": "a molecule of C₂H₇N", "lengths_Å": {"H155–N128": 1.01}, "bonded_neighbours_Å": {"N128": "H155 1.01, C127 1.45, C129 1.45", "H155": "N128 1.01"}, "bader_charges_e": {"N128": -1.03, "H155": 0.34}, "homo_lumo_gap_eV": {"r²SCAN+rVV10": 5.15, "HSE06-D3(BJ)": 5.6}}]}, "structures": {"about": "Positions in Å of the reacting groups and the atoms that hold them, with the vacuum along +z. The slab is periodic in its plane, so two bonded atoms may be printed a cell apart. The minima and saddles are r²SCAN+rVV10's.", "the path's start": "Hf101 5.12 10.56 14.89; O109 10.31 8.93 15.48; O120 8.01 8.99 16.79; Zr126 9.77 8.84 17.61; C127 10.26 8.77 20.81; N128 9.40 8.67 19.65; C129 8.04 8.34 20.07; H130 10.29 7.83 21.38; H131 11.28 9.02 20.53; H132 9.91 9.55 21.51; H133 7.37 8.28 19.21; H134 7.64 9.10 20.75; H135 8.01 7.38 20.59; N137 10.85 6.95 17.32; C138 12.09 7.52 17.87; N146 10.66 10.86 17.52; C147 9.50 11.70 17.93; O154 5.80 10.55 17.11; H155 6.18 11.44 17.19; H156 6.59 9.94 17.14", "the saddle": "Hf101 5.14 10.57 14.80; O109 10.31 8.94 15.57; O120 8.02 8.75 16.75; Zr126 9.69 8.80 17.69; C127 9.91 7.86 20.77; N128 9.12 7.73 19.55; C129 8.19 6.61 19.65; H130 10.57 7.01 20.94; H131 10.53 8.76 20.72; H132 9.27 7.96 21.66; H133 7.65 6.47 18.71; H134 7.44 6.79 20.44; H135 8.69 5.67 19.90; N137 10.89 6.92 17.27; C138 12.08 7.58 17.83; N146 10.70 10.84 17.60; C147 9.82 11.96 18.01; O154 8.30 10.03 19.25; H155 8.35 9.02 19.57; H156 7.47 10.19 18.80", "the path's end": "Hf101 5.14 10.57 14.79; O109 10.34 8.89 15.54; O120 8.05 8.93 16.77; Zr126 9.78 8.73 17.68; C127 8.31 6.59 20.20; N128 7.98 7.72 19.33; C129 6.54 7.70 19.01; H130 8.19 5.65 19.66; H131 9.35 6.69 20.53; H132 7.66 6.56 21.09; H133 6.31 8.54 18.36; H134 5.94 7.76 19.93; H135 6.29 6.78 18.50; N137 10.94 6.89 17.34; C138 12.19 7.50 17.85; N146 10.56 10.83 17.45; C147 9.36 11.60 17.84; O154 10.18 9.02 19.65; H155 8.19 8.55 19.87; H156 10.96 9.47 19.98"}, "notes_on_the_results": {"doubts": ["In the adsorbed complex, from which the barrier counts, the gas is bonded to Hf102 and not to the reacting site. It binds there by 1.36 eV in r²SCAN+rVV10, so much of that value may be its release, and not the reaction's own barrier."]}, "run_times": ["search for the lowest product with the learned potential PET-MAD and D3(BJ), 2 runs (156 to 163 atoms): 438 to 793 s each on 16 vCPUs (AMD EPYC).", "first guesses at the step's saddles with the learned potential PET-MAD and D3(BJ), 2 runs (156 to 163 atoms): 864 to 978 s each on 16 vCPUs (AMD EPYC).", "relaxations with a learned potential, and not DFT, 3 runs (146 to 156 atoms): 23 to 76 s each on one shared H100.", "checks of the proposed structures with the learned potential PET-MAD and D3(BJ), 3 runs (156 to 163 atoms): 75 to 206 s each on 8 vCPUs (AMD EPYC, Intel Xeon).", "r²SCAN+rVV10 relaxation in our DFT code, with the learned potential PET-MAD choosing the steps, 15 runs (126 to 156 atoms): 44 to 261 s each on 16 vCPUs (AMD EPYC, Intel Xeon).", "r²SCAN+rVV10 single point in our DFT code, with a search for lower electronic states, 18 runs (126 to 156 atoms): 99 to 324 s each on 16 vCPUs (AMD EPYC, AMD EPYC 9755, Intel Xeon).", "r²SCAN+rVV10 relaxation of a molecule in our DFT code, with the learned potential PET-MAD choosing the steps (37 atoms): 56 s on 16 vCPUs (AMD EPYC).", "r²SCAN+rVV10 single point of a molecule in our DFT code, with a search for lower electronic states (37 atoms): 48 s on 16 vCPUs (AMD EPYC).", "search for the step's paths with the learned potential PET-MAD and D3(BJ) (156 atoms): 6,010 s on 16 vCPUs (Intel Xeon).", "searches for saddles and their ends with a learned potential, and not DFT, 3 runs (156 atoms): 12 to 642 s each on one shared H100.", "turning groups about their bonds, with no energies: 4 s on 4 vCPUs (AMD EPYC).", "r²SCAN+rVV10 relaxation of a molecule in our DFT code, with the learned potential PET-MAD choosing the steps, 3 runs (3 to 10 atoms): 12 to 32 s each on 8 vCPUs (AMD EPYC).", "r²SCAN+rVV10 single point of a molecule in our DFT code, with a search for lower electronic states, 3 runs (3 to 10 atoms): 15 to 52 s each on 8 vCPUs (AMD EPYC, Intel Xeon).", "r²SCAN+rVV10 search for saddles and their ends in our DFT code, with the learned potential PET-MAD choosing the steps (156 atoms): 1,602 s on 16 vCPUs (Intel Xeon).", "rev-vdW-DF2 single point of a molecule in our DFT code, with a search for lower electronic states, 2 runs (3 to 10 atoms): 11 to 12 s each on 8 vCPUs (AMD EPYC).", "RPBE single point of a molecule in our DFT code, with a search for lower electronic states, 2 runs (3 to 10 atoms): 6 to 59 s each on 8 vCPUs (AMD EPYC, Intel Xeon).", "HSE06-D3(BJ) single point of a molecule in our DFT code, with a search for lower electronic states, 2 runs (3 to 10 atoms): 12 to 15 s each on 8 vCPUs (AMD EPYC).", "ωB97M-V single point of a molecule in our DFT code, with a search for lower electronic states, 2 runs (3 to 10 atoms): 34 to 197 s each on 8 vCPUs (AMD EPYC, Intel Xeon).", "rev-vdW-DF2 single point in our DFT code, with a search for lower electronic states (153 atoms): 82 s on 16 vCPUs (AMD EPYC).", "RPBE single point in our DFT code, with a search for lower electronic states (153 atoms): 84 s on 16 vCPUs (Intel Xeon).", "HSE06-D3(BJ) single point in our DFT code, with a search for lower electronic states (153 atoms): 28 s on one H100.", "ωB97M-V single point in our DFT code, with a search for lower electronic states (153 atoms): 68 s on one H100.", "rev-vdW-DF2 single points on 4 structures in our DFT code, with a search for lower electronic states (156 atoms): 798 s on 16 vCPUs (Intel Xeon).", "RPBE single points on 4 structures in our DFT code, with a search for lower electronic states (156 atoms): 358 s on 16 vCPUs (Intel Xeon).", "HSE06-D3(BJ) single points on 4 structures in our DFT code, with a search for lower electronic states (156 atoms): 101 s on one H100.", "ωB97M-V single points on 4 structures in our DFT code, with a search for lower electronic states (156 atoms): 228 s on one H100.", "r²SCAN+rVV10 force constants by finite differences in our DFT code, 5 runs (146 to 156 atoms): 565 to 1,812 s each on 16 vCPUs (AMD EPYC, Intel Xeon).", "r²SCAN+rVV10 force constants by finite differences in our DFT code, 2 runs (3 to 10 atoms): 35 to 136 s each on 8 vCPUs (AMD EPYC)."]}